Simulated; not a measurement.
{"formula": "Y3Co2Ga3", "space_group": "Cmcm", "property": "orbital make-up of the electronic states", "method": {"name": "r²SCAN, with Löwdin's projections of the states", "program": "our DFT code", "known_error": "In our tests on 61 crystals, our DFT code and VASP agreed within 0.05 eV on a centre and 1 point on a share nine times in ten, but another choice of orbitals often changes a share by 10 to 60% of itself, and typically moves a centre by 0.1 eV, or by 0.3 for an early metal's d and 0.7 for a metal's p."}, "notes": ["Our DFT code projects the states on free atoms' orbitals, made orthogonal by Löwdin's method, and our own script averages over energy, so counts and shares are approximate.", "A shell's centre is the mean energy of the middle 80% of its filled states, over all its element's atoms, and its marks are the means around their 10% and 90% points. Its count includes its share of the bonds, so a formally empty shell has one too.", "Energies are from the Fermi level, and states are counted down to −12 eV, or −17 for Y 4d, Ga 4s and Ga 4p. A shell may have gaps between its marks, so its centre is a mean and needn't be a level. Weight in a distant band can pull a mark far out, and the centre too.", "Densities of states are of both spins, and are converged to about 5%, except beside narrow peaks and in dips. Those at the Fermi level are averaged over about 0.1 eV, so beside a steep edge they take in its tail.", "The rest of the states lies in shells that aren't named, such as most elements' outer s, or in no orbital, as between the atoms. Most metals' empty p shells aren't projected on, so their neighbours' counts and shares take in part of that weight.", "The d shell of Y is wide enough to take in part of the neighbours' states, so its weight in the filled states and at the Fermi level can be too high.", "The remaining notes are on the crystal's structure and ground state.", "r²SCAN puts the magnetic metals Cr, Fe and Co too low in energy beside many of their compounds, so one that has been made can seem unstable, most of all where that element is among its competing phases.", "r²SCAN can give a metal moments that are too large, or that the real one lacks, and can choose the wrong order."], "caution": "The crystal's structure or ground state is in some doubt; see the notes after the results.", "values": {"filled_shells": {"Y 4d": {"electrons_per_atom": 2.1, "centre_eV": -2.01, "lower_mark_eV": -6.0, "upper_mark_eV": -0.3}, "Co 3d": {"electrons_per_atom": 7.8, "centre_eV": -2.02, "lower_mark_eV": -3.2, "upper_mark_eV": -0.7}, "Ga 4s": {"electrons_per_atom": 1.2, "centre_eV": -6.58, "lower_mark_eV": -8.2, "upper_mark_eV": -3.3}, "Ga 4p": {"electrons_per_atom": 2.5, "centre_eV": -2.17, "lower_mark_eV": -4.9, "upper_mark_eV": -0.5}}, "states_at_the_fermi_level_per_eV_per_atom": 0.53, "mean_states_per_eV_per_atom_in_ranges_from_the_fermi_level": {"−1.5 to 0 eV": 0.94, "−0.3 to 0 eV": 0.56, "0 to 0.3 eV": 0.58, "0 to 1.5 eV": 0.74}, "shares_at_the_fermi_level_percent": {"Y 4d": 40, "Co 3d": 26, "Ga 4p": 25, "Ga 4s": 2, "the rest": 7}, "states_at_the_fermi_level_per_eV_per_atom_of_its_element": {"Y 4d": 0.57, "Co 3d": 0.54, "Ga 4s": 0.029, "Ga 4p": 0.35}}, "structure": {"cell": {"a": 4.309, "b": 10.259, "c": 14.217}, "sites": [["Y", "4c", 0, 0.116, 0.25], ["Y", "8f", 0, 0.4069, 0.1068], ["Co", "8f", 0, 0.2882, 0.5876], ["Ga", "4c", 0, 0.8145, 0.25], ["Ga", "8f", 0, 0.1196, 0.0411]], "relaxed_in": "r²SCAN", "starting_structure": "a calculated one from the Alexandria database"}, "ground_state": {"method": "r²SCAN", "program": "our DFT code", "energy_above_hull_meV_per_atom": 63, "magnetic_order": "antiferromagnetic"}, "notes_on_the_results": {"notes": ["Within 1.5 eV of the Fermi level the density of states, per eV and atom and averaged over about 0.1 eV, is highest (1.36) at −1.00 eV. Within 1.5 eV of the Fermi level it is lowest (0.47) at the upper end of that range.", "The remaining notes are on the crystal's structure and ground state.", "A non-collinear magnetic order, of which none was calculated, is likely to be lower.", "In its magnetic order, a distortion shifts atoms by up to 0.03 Å, which is averaged out in the structure that is given."]}, "run_times": {"this_property": ["Our DFT code, r²SCAN single point with density of states (32 atoms, 105 k-points, 540-point k-mesh for the density of states, spin-polarised): 10 min on 16 vCPUs (AMD EPYC)."]}}